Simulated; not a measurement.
{"formula": "CaAg2SnS4", "space_group": "I-42m", "property": "electronic permittivity and Born charges", "method": {"name": "HSE06 perturbation theory, with the ions held, on the structure from r²SCAN+rVV10", "program": "dft", "known_error": "In our tests of HSE06 on 19 crystals without moments, the electronic permittivity was typically 2% from the measured one, and at worst 35% too low."}, "notes": ["The indices and the reflectance, at normal incidence, hold well below the gap and above the vibrations, and the polarisability is by Clausius and Mossotti's relation. A single permittivity is a mean over directions, and the single index and the reflectance follow from the mean electronic permittivity. The principal indices are listed lowest first, and the birefringence is their spread.", "Tensors have x along a and y in the plane of a and b, and a Born tensor is that of the atom at its site's listed position, with a row for each direction of the field.", "The structure's stability wasn't tested in HSE06.", "The values leave out spin–orbit coupling.", "The remaining notes are on the crystal's structure and ground state.", "r²SCAN+rVV10 puts Cu's and Ag's filled d levels too high, so such a compound's gap is typically 0.6 to 1.1 eV too narrow, and can close."], "caution": "Some of these results are doubtful; see the notes after them.", "structure": {"cell": {"a": 6.18, "c": 10.523}, "sites": [["Ag", "4d", 0, 0.5, 0.25], ["Ca", "2a", 0, 0, 0], ["Sn", "2b", 0, 0, 0.5], ["S", "8i", 0.2267, 0.2267, 0.3711]], "relaxed_in": "r²SCAN+rVV10", "starting_structure": "a calculated one, made by putting other elements into a structure from the Materials Project or the Crystallography Open Database and relaxing it with the learned potential PET-OMat"}, "values": {"electronic_permittivity": 5.21, "refractive_index": 2.28, "principal_refractive_indices": [2.282, 2.284, 2.284], "birefringence": 0.002, "reflectance_below_the_gap": 0.153, "electronic_polarisability_Å3_per_formula_unit": 28.0, "electronic_permittivity_tensor": [[5.22, 0, 0], [0, 5.22, 0], [0, 0, 5.21]], "born_charges_e": [{"site": "Ag", "mean": 1.01, "tensor": [[1.07, 0.03, 0], [-0.03, 1.07, 0], [0, 0, 0.9]]}, {"site": "Ca", "mean": 2.39, "tensor": [[2.64, 0, 0], [0, 2.64, 0], [0, 0, 1.89]]}, {"site": "Sn", "mean": 3.13, "tensor": [[2.99, 0, 0], [0, 2.99, 0], [0, 0, 3.4]]}, {"site": "S", "mean": -1.89, "tensor": [[-1.94, -0.46, 0.08], [-0.46, -1.94, 0.08], [0.4, 0.4, -1.77]]}]}, "ground_state": {"method": "r²SCAN+rVV10", "program": "dft", "energy_above_hull_meV_per_atom": 80, "magnetic_order": "none"}, "notes_on_the_results": {"notes": ["Where the gap without exact exchange is narrow or closed, as it is here, HSE06's electronic permittivity can be far off."]}, "run_times": {"this_property": ["HSE06 single point (8 atoms, 36 k-points): 17 s on 16 vCPUs (Intel Xeon).", "HSE06 DFPT permittivity and Born charges with their ground state (8 atoms, 36 k-points, further k-points of its own for the field's response): 54 s on 16 vCPUs (AMD EPYC).", "Together these used 19 vCPU-minutes."]}}